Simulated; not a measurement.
{"formula": "Sc5Zn2Te", "space_group": "I4/mcm", "property": "plasma frequency and Fermi velocity", "method": {"name": "r²SCAN", "program": "The DFT code and BoltzTraP2 26.3.1", "known_error": "In our tests on 28 metals, its plasma frequencies missed the measured ones by 13% in the median and were mostly too high, most of all in the magnets Fe and FeSn, at 1.7 and 2.6 times the measured."}, "notes": ["BoltzTraP2 interpolated the bands from 163 irreducible k-points. The sums over the Fermi surface are at 300 K, without spin–orbit coupling. The plasma frequency is Drude's, unscreened. All electrons are taken to have one mean free path λ, which isn't calculated. Correlations that make electrons heavier are left out.", "These are the figures of the magnetic order that is given, and can change much with that order."], "caution": "The crystal's structure or ground state is in some doubt; see the notes after the results.", "values": {"plasma_frequency_eV": 1.85, "rms_fermi_velocity_1e5_m_per_s": 2.21, "resistivity_times_mean_free_path_1e-16_ohm_m2": 35.0, "lowest_plasma_frequency_eV": 1.53, "highest_plasma_frequency_eV": 2.37, "resistivity_times_mean_free_path_along_best_axis_1e-16_ohm_m2": 23.0, "resistivity_times_mean_free_path_along_worst_axis_1e-16_ohm_m2": 47.2, "spin_polarisation_of_current_percent": -8}, "structure": {"cell": {"a": 7.576, "c": 11.838}, "sites": [["Sc", "4c", 0, 0, 0], ["Sc", "16l", 0.1542, 0.6542, 0.1431], ["Zn", "8h", 0.3608, 0.8608, 0], ["Te", "4a", 0, 0, 0.25]], "relaxed_in": "r²SCAN", "starting_structure": "a calculated one from the Alexandria database"}, "ground_state": {"method": "r²SCAN", "program": "dft", "energy_above_hull_meV_per_atom": 23, "magnetic_order": "ferromagnetic"}, "notes_on_the_results": {"notes": ["The plasma frequency is 1.53 eV in the ab plane and 2.37 along c, with a root mean square of 1.85.", "The resistivity times λ is 47.2 × 10⁻¹⁶ Ω m² in the ab plane and 23.0 along c, with a harmonic mean of 35.0.", "The mean plasma frequency is 1.26 eV for the majority spin and 1.36 eV for the minority spin, which add in squares. In these sums the two spins have 0.41 and 0.16 states per eV and atom, with root-mean-square velocities of 1.77 and 3.09 × 10⁵ m/s. With one relaxation time, the current's spin polarisation is 8%, in favour of the minority spin.", "The remaining notes are on the crystal's structure and ground state.", "DFT often gives a metal weak moments that the real one lacks, so this one's may not be real."]}, "run_times": {"this_property": ["r²SCAN single point with band energies, 5 runs (16 atoms, 300 k-points, spin-polarised): from 36 s (bands at 30 k-points) to 1.8 min (bands at 320 k-points) on 16 vCPUs (AMD EPYC), summing to 5.1 min.", "BoltzTraP2, band interpolation and Boltzmann transport, 3 runs (16 atoms, 22 bands): from 6 s (30 irreducible k-points) to 7 s (163 irreducible k-points) on 4 vCPUs (AMD EPYC), summing to 20 s.", "Together these used 83 vCPU-minutes."]}}